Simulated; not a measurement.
{"title": "As in place of N, by its depth in AlN(0001)-2×2 with Al adatoms", "sort": "surface segregation", "process": "epitaxy on AlN from the vapour, or its doping, pretreatment or contamination", "equation": "As (deep) + N (shallow) → As (shallow) + N (deep)", "surface": "AlN(0001)-2×2 with Al adatoms: the face that ends in Al, with one adatom over a second-layer atom (the T4 site) and one rest atom in each 2×2 unit. It is clean.", "series": [{"series": "surface segregation, as the crystal changes (dopant: As; its sublattice: anion sites; face: (0001)-2×2 with metal adatoms; cover: none)", "what_changes": "the crystal", "here": "AlN"}, {"series": "surface segregation, as the dopant changes (its sublattice: anion sites; crystal: AlN; face: (0001)-2×2 with metal adatoms; cover: none)", "what_changes": "the dopant", "here": "As"}, {"series": "surface segregation, as the face changes (dopant: As; its sublattice: anion sites; crystal: AlN; cover: none)", "what_changes": "the face", "here": "(0001)-2×2 with metal adatoms"}], "method": {"slab": "The slab has 10 atomic layers, and was built at the bulk's r²SCAN+rVV10 lattice constants. Its lowest two layers are held, as is the underside's ending of H on three dangling bonds in four and BF₃ on the fourth. The top's reconstruction and cover were chosen, and weren't tested against others. The dopant was relaxed from the lattice's sites. No other form, such as an interstitial, was searched for. For this record DFT relaxed all but the 45 held atoms of the slab's 144 (Al₆₃B₃AsN₅₉H₉F₉), in a periodic cell of 10.75 by 10.75 Å at 120° (1.00 nm²) that is 27.5 Å high. Any DFT that went into making the slab beforehand, as for its lattice constants, was done in our DFT code, another plane-wave PAW code.", "dft": "Plane-wave PAW DFT in VASP 6.6.1, with a cutoff of 500 eV, a 2×2 mesh of k-points shifted from Γ by 0.5 and 0.5 of a step, Gaussian smearing of 0.02 eV and a dipole correction. The PAW datasets are VASP's Al, As_d, B_GW, F_GW_new, H_GW and N_GW_new, whose projectors are applied in real space on slabs. Structures were converged on r²SCAN+rVV10's own forces, to 0.03 eV/Å unless a doubt says otherwise, by our optimiser, in which a learned potential only chooses the next point. Each energy is then a single point from a fresh start, with its total moment held at a whole number. Where a closed shell on a slab had orbitals that polarise easily, or a narrow gap, a start with opposed moments was tried too, and a triplet if that won, if the gap was narrow or, in r²SCAN+rVV10, if one atom had filled and empty levels close together. A molecule with a small gap was tried at other total moments. Other methods began from r²SCAN+rVV10's moments, and on a slab kept an open shell's total. The lowest state is given, and that search can miss a lower one. The values in HSE06-D3(BJ), rev-vdW-DF2 and RPBE are such single points on r²SCAN+rVV10's structures, and not those methods' own minima or saddles. RPBE has no dispersion term, so can put a state that dispersion binds, as it does a large adsorbed molecule, far too high. Short launches in RPBE start each run, seed its spins, and print the charges of r²SCAN+rVV10's orbitals, which they then hold still. Their energies and forces, of which VASP can warn, aren't used.", "search": "Each slab was relaxed by DFT from the built lattice, with no search for rebuilt forms, so a lower form may exist."}, "known_errors": ["This sort of step missed our check against measurements. Against 6 measured segregation enthalpies on Si(001) and Ge(001), r²SCAN+rVV10 was off by 0.29 eV on average (53% of their mean size), and too low in 4. On the same structures the error was 0.30 eV (53%) in HSE06-D3(BJ), 0.26 eV (47%) in rev-vdW-DF2, 0.28 eV (51%) in RPBE. Of 9 differences over 0.3 eV between those cases, r²SCAN+rVV10 had the right sign in 8, and was off by 0.39 eV (72%) on average. The references are all one laboratory's, from growth that may not have reached equilibrium, and no compound was checked. These checks, and any counts of repeated searches, are from calculations in our DFT code, another code. On our DFT code's structures for 81 cases, VASP's barriers and energies differed from that code's by a mean 0.016 eV in r²SCAN+rVV10 (1.4% of their mean size), by 0.009 eV or less in HSE06-D3(BJ) and RPBE (under 1%), and by 0.031 eV in rev-vdW-DF2 (3%). In the 38 quickest of 64 cases that were repeated whole, r²SCAN+rVV10's values differed by a median 0.013 eV (1%). But three of those searches ended with another path or site, and had values up to fourfold, or 1.5 eV, apart.", "In our DFT code, a finer k-mesh moved barriers and reaction energies by under 0.01 eV on average (under 1%), and by 0.17 eV at most.", "Segregation energies can depend more on the k-mesh than that average, where the dopant gives a carrier. A dopant can also give its carrier to the surface's own states, and its energy then needn't have levelled off by the deep reference's layer. Those tests were in our DFT code.", "Energies are electronic ones, extrapolated to no smearing, with no zero-point, thermal or entropy terms and no spin–orbit coupling. They hold for this slab and coverage, and the slab's size wasn't varied for this case."], "doubts": ["Some of these results are doubtful; see the notes after them."], "values": [{"quantity": "segregation energy to the second atomic layer", "definition": "The neutral slab's energy with the As atom there, less that with it in the sixth atomic layer, so it's negative where the shallower site is favoured. There is one As atom to 100 Å² of the face, so neither state is the dilute bulk's. Where a layer has several such sites, the lowest counts.", "eV": {"r²SCAN+rVV10": -2.88, "HSE06-D3(BJ)": -2.69, "rev-vdW-DF2": -2.7, "RPBE": -2.83}, "agreement": "The slab's 3 methods with dispersion agree on the sign, and span 0.19 eV, or 7% of r²SCAN+rVV10's value. RPBE, without dispersion, has the same sign as r²SCAN+rVV10."}, {"quantity": "segregation energy to the fourth atomic layer", "definition": "As for the value before, at this site.", "eV": {"r²SCAN+rVV10": -0.73, "HSE06-D3(BJ)": -0.73, "rev-vdW-DF2": -0.69, "RPBE": -0.72}, "agreement": "The slab's 3 methods with dispersion agree on the sign, and span 0.04 eV, or 5% of r²SCAN+rVV10's value. RPBE, without dispersion, has the same sign as r²SCAN+rVV10."}], "notes": ["HSE06-D3(BJ)'s exact exchange is on VASP's coarser grid (PRECFOCK = Fast). "], "states": {"about": "All of these are r²SCAN+rVV10's, unless a key names another method. An atom's number is its place in the cell, and a bonded neighbour is any atom within about 1.3 times the sum of the covalent radii, which at a saddle can be a mere contact. A slab's gap and edges are those of the whole thin slab at its k-points, surface states and underside included, so they aren't the material's own. Those points omit Γ, so they can overstate even the slab's gap, and serve only to compare states. The dipole is the whole cell's, and is positive where its positive end is on top. Bader's charges are left out where their basins were doubtful, and on a slab with covalent bonds between like atoms, where their signs can mislead. Hirshfeld's are on another scale, and are usually several times smaller. ", "each": [{"state": "As in the second atomic layer", "formula": "Al₆₃B₃AsN₅₉H₉F₉", "forms_relaxed_by_dft": 2, "bonded_neighbours_Å": {"As17": "Al7 2.34, Al6 2.34, Al3 2.37, Al29 2.55"}, "hirshfeld_charges_e": {"As17": -0.17}, "gap_eV": {"r²SCAN+rVV10": 1.15, "HSE06-D3(BJ)": 1.5}, "band_edges_from_the_vacuum_eV": {"r²SCAN+rVV10": {"highest_filled": -4.19, "lowest_empty": -3.04}, "HSE06-D3(BJ)": {"highest_filled": -4.33, "lowest_empty": -2.82}}, "dipole_e_Å": 0.73, "positions_Å": "Al3 0.59 1.02 18.90; Al6 4.09 3.02 18.97; Al7 0.58 5.05 18.97; As17 1.77 3.06 18.71; Al29 1.79 3.10 16.16"}, {"state": "As in the fourth atomic layer", "formula": "Al₆₃B₃AsN₅₉H₉F₉", "forms_relaxed_by_dft": 2, "bonded_neighbours_Å": {"As39": "Al25 2.26, Al27 2.26, Al29 2.26, Al51 2.29, Al3 2.62"}, "hirshfeld_charges_e": {"As39": -0.16}, "gap_eV": {"r²SCAN+rVV10": 1.35, "HSE06-D3(BJ)": 1.72}, "band_edges_from_the_vacuum_eV": {"r²SCAN+rVV10": {"highest_filled": -4.4, "lowest_empty": -3.05}, "HSE06-D3(BJ)": {"highest_filled": -4.54, "lowest_empty": -2.82}}, "dipole_e_Å": 0.55, "positions_Å": "Al3 0.90 1.55 18.20; Al25 1.97 -0.31 16.29; Al27 -1.25 1.55 16.29; Al29 1.97 3.41 16.29; As39 0.90 1.55 15.58; Al51 0.90 1.55 13.29"}, {"state": "As in the sixth atomic layer", "formula": "Al₆₃B₃AsN₅₉H₉F₉", "forms_relaxed_by_dft": 2, "bonded_neighbours_Å": {"As64": "Al76 2.22, Al54 2.23, Al49 2.23, Al52 2.23, Al28 2.98"}, "hirshfeld_charges_e": {"As64": -0.19}, "gap_eV": {"r²SCAN+rVV10": 1.47, "HSE06-D3(BJ)": 1.85}, "band_edges_from_the_vacuum_eV": {"r²SCAN+rVV10": {"highest_filled": -4.47, "lowest_empty": -3.0}, "HSE06-D3(BJ)": {"highest_filled": -4.62, "lowest_empty": -2.77}}, "dipole_e_Å": 0.64, "positions_Å": "Al28 4.48 1.55 16.05; Al49 3.42 -0.28 13.75; Al52 6.60 1.55 13.75; Al54 3.42 3.39 13.76; As64 4.48 1.55 13.07; Al76 4.48 1.55 10.84"}]}, "notes_on_the_results": {"doubts": ["The slab is bonded otherwise in the state “As in the fourth atomic layer” than in “As in the sixth atomic layer” (Al3–As39 formed), so the energy between them includes that rebuilding."]}, "run_times": ["r²SCAN+rVV10 relaxation in VASP, with the learned potential PET-MAD choosing the steps, 6 runs (144 atoms): 1,090 to 3,899 s each on 32 vCPUs (AMD EPYC, Intel Xeon).", "r²SCAN+rVV10 single point in VASP, after a rough start in RPBE, 6 runs (144 atoms): 424 to 1,484 s each on 32 vCPUs (AMD EPYC, Intel Xeon).", "rev-vdW-DF2 single point in VASP, after a rough start in RPBE, 3 runs (144 atoms): 427 to 502 s each on 16 vCPUs (AMD EPYC, Intel Xeon).", "RPBE single point in VASP, after a rough start in RPBE, 3 runs (144 atoms): 279 to 366 s each on 16 vCPUs (AMD EPYC, Intel Xeon).", "HSE06-D3(BJ) single point in VASP, after a rough start in RPBE, 3 runs (144 atoms): 3,756 to 6,116 s each on 32 vCPUs (AMD EPYC)."]}